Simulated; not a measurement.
{"formula": "NiIr5S8", "space_group": "F-43m", "property": "electric field gradients and quadrupole couplings", "method": {"name": "r²SCAN", "program": "dft", "known_error": "These runs use's own PAW data, which differ from the ground state's."}, "notes": ["The gradients are for atoms at rest. Vzz is the tensor's principal value of largest size. A coupling is the size of eQVzz/h, for the isotope's tabulated quadrupole moment Q (Stone, IAEA, INDC(NDS)-0833, 2021). A site's number counts its element's sites in the structure's order.", "Spin–orbit coupling is left out, which can move the gradients at and beside Ir. In our tests it moved some heavy elements' by next to nothing, and Bi's in Bi₂Se₃ by over half."], "caution": "Some of these results are doubtful; see the notes after them.", "values": {"sites": {"Ni": {"Vzz_1e21_V_per_m2": 0.0}, "Ir1": {"Vzz_1e21_V_per_m2": 0.0}, "Ir2": {"Vzz_1e21_V_per_m2": -6.34, "asymmetry": 0.0, "Vzz_axis": "along ⟨111⟩", "isotope": "191Ir", "quadrupole_coupling_size_MHz": 125, "highest_NQR_line_MHz": 62.5}, "S1": {"Vzz_1e21_V_per_m2": 3.34, "asymmetry": 0.0, "isotope": "33S", "quadrupole_coupling_size_MHz": 5.6, "highest_NQR_line_MHz": 2.8}, "S2": {"Vzz_1e21_V_per_m2": -1.82, "asymmetry": 0.0, "isotope": "33S", "quadrupole_coupling_size_MHz": 3.06, "highest_NQR_line_MHz": 1.53}}}, "structure": {"cell": {"a": 9.768}, "sites": [["Ni", "4a", 0, 0, 0], ["Ir", "4c", 0.25, 0.25, 0.25], ["Ir", "16e", 0.6272, 0.6272, 0.6272], ["S", "16e", 0.3841, 0.3841, 0.3841], ["S", "16e", 0.8695, 0.8695, 0.8695]], "relaxed_in": "r²SCAN", "starting_structure": "a calculated one from the Alexandria database"}, "ground_state": {"method": "r²SCAN", "program": "dft", "energy_above_hull_meV_per_atom": 80, "magnetic_order": "none"}, "notes_on_the_results": {"notes": ["By Löwdin's projections in the DFT code, Ir2's d orbitals hold 7.86 electrons, and dxy + dx²−y² − (dxz + dyz)/2 − dz² is −0.12, with z along the axis of Vzz. These counts move charge from anions to cations, so they compare only between sites with like neighbours, and to about 0.03 electron. A positive imbalance makes Vzz more positive, but uneven p orbitals, which aren't counted, often outweigh it.", "The gradient at Ir2 is less sure than the known error says.", "At S1 and S2, a coarser mesh of k-points may change the gradient by up to a quarter, or by 0.04 × 10²¹ V/m² where it is small."]}, "run_times": {"this_property": ["r²SCAN single point with electric field gradients (14 atoms, 9×9×9 k-mesh): 34 s on 4 vCPUs (Intel Xeon).", "r²SCAN single point with electric field gradients on a coarser k-mesh as a check (14 atoms, 7×7×7 k-mesh): 22 s on 4 vCPUs (Intel Xeon).", "r²SCAN single point (14 atoms, 7×7×7 k-mesh): 25 s on 4 vCPUs (AMD EPYC).", "Together these used 5.4 vCPU-minutes."]}}